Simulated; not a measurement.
{"formula": "NpO(PO4)", "space_group": "Pnma", "property": "magnetic ground state among collinear orders", "method": {"name": "r²SCAN+U (U = 1 eV on Np)", "program": "dft", "known_error": "Our tests don't give its error for the magnetic order of a compound of Np or Pu, and it can choose the wrong order, or give one to a crystal that really has none."}, "notes": ["The moments are spins alone, and a site's is that within a sphere whose radius is about 0.4 of its atom's shortest bond.", "The values with spin–orbit coupling rest on a further run, with no atom moved and the spins started along c. All the others leave it out. A small change in an actinide's spin doesn't show that the coupling matters little.", "The moments on neptunium are the spins alone, without the orbital moment, which opposes the spin and is usually as large or larger. The real moments on neptunium, and their order, may be quite different, or they may vanish.", "With spin–orbit coupling a gap in r²SCAN+U is usually too narrow, so it needn't be nearer the real one than the gap without."], "caution": "Some of these results are doubtful; see the notes after them.", "structure": {"cell": {"a": 7.943, "b": 6.893, "c": 7.575}, "sites": [["Np", "4c", 0.1227, 0.25, 0.2557], ["P", "4c", 0.3804, 0.25, 0.6397], ["O", "4c", 0.037, 0.25, 0.9819], ["O", "4c", 0.2192, 0.25, 0.5263], ["O", "4c", 0.3699, 0.25, 0.1844], ["O", "8d", 0.1156, 0.5687, 0.2563]], "relaxed_in": "r²SCAN+U (U = 1 eV on Np)", "starting_structure": "a calculated one from the Alexandria database"}, "values": {"magnetic_order": "antiferromagnetic", "kind_of_order_is_decided_in_this_method": true, "net_moment_μB_per_formula_unit": 0.0, "site_moments_μB": {"Np": [1.82, -1.82]}, "with_spin_orbit": {"sizes_of_spin_moments_μB": {"Np": 1.68}}, "without_it_on_the_same_k_points": {"sizes_of_spin_moments_μB": {"Np": 1.82}}, "list_of_orders": [{"order": "the ground state's order (spins opposed in all of the Np–Np pairs at 3.97 Å, all at 5.42 Å and none at 6.89 Å)", "energy_meV_per_magnetic_atom": -25}, {"order": "spins opposed in all of the Np–Np pairs at 3.97 Å, half at 5.42 Å and all at 6.89 Å", "energy_meV_per_magnetic_atom": -25}, {"order": "spins opposed in all of the Np–Np pairs at 3.97 Å, none at 5.42 Å and none at 6.89 Å", "energy_meV_per_magnetic_atom": -25}, {"order": "spins opposed in half of the Np–Np pairs at 3.97 Å, half at 5.42 Å and none at 6.89 Å", "energy_meV_per_magnetic_atom": -12.3}, {"order": "parallel spins", "energy_meV_per_magnetic_atom": 0}]}, "ground_state": {"method": "r²SCAN+U", "program": "dft", "energy_above_hull_meV_per_atom": 48}, "notes_on_the_results": {"notes": ["By their coarse meshes of k-points, the list's energies can be several meV off.", "The crystal lies 48 meV per atom above another structure of this formula, one built by analogy with a form of UPO₅, in space group P-1.", "Spins are opposed in all of the Np–Np pairs at 3.97 Å and in all at 5.42 Å. The spins form (100) layers 2.0 Å apart, two up and two down. The pairs that O bridges at over 140° are Np–O–Np at 3.97 Å (152°), all opposed.", "This is the lowest state found from 11 collinear starts. The list's distances and energies, per Np, are from rougher runs with fewer k-points, on the structure relaxed from parallel spins. With the two compared states relaxed and with the full k-points, this state lies 26 meV per Np below parallel spins. The list leaves out further states, from −11.6 up.", "The electrons with a U may settle in several states, and this is the lowest that a search found in this cell. A run that starts from free atoms' orbitals, with high parallel spins, ends instead in another insulating state. That lies 16 meV per atom above the lowest state that a search of the orbitals finds, with both on a starting guess that a learned potential had relaxed and DFT hadn't."]}}